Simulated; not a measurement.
{"formula": "CoCr2Se4", "space_group": "C2/m", "property": "refractive index and optical absorption", "method": {"name": "r²SCAN by independent particles, moved to HSE06's gap, without excitons, local fields, phonons or spin–orbit coupling", "program": "dft", "known_error": "We have no test on magnets, and in our tests on 54 other crystals with direct gaps over 1.2 eV, it missed the refractive index measured below the gap by 3% on average."}, "notes": ["HSE06 can open a false gap in a magnetic chalcogenide, pnictide or intermetallic compound of V, Cr, Fe, Co or Ni that is really a metal, or make a real gap far too wide: in one of our tests three times the measured one.", "The onsets share the error of HSE06's gap. In our tests on 44 magnetic insulators of 3d metals, HSE06 missed the measured gap, mostly an edge of absorption, by 0.7 eV on average, and was usually too wide.", "The remaining notes are on the crystal's structure and ground state.", "r²SCAN's large moments can open a gap in a chalcogenide or pnictide of Fe, Co or Ni that is really a metal, as FeSe is, though a real gap may also be over twice as wide.", "r²SCAN can choose the wrong magnetic order, or give one to a crystal that really has none."], "caution": "Some of these results are doubtful; see the notes after them.", "values": {"refractive_index_at_long_wavelengths": 3.59, "electronic_permittivity": 12.9, "refractive_index_at_589_nm": 4.03, "refractive_index_at_589_nm_by_polarisation": {"along b": 3.79, "at 30° from a": 4.12, "at 58° from c": 4.17}, "birefringence_at_long_wavelengths": 0.221, "birefringence_at_589_nm": 0.381, "abbe_number": null, "onset_of_direct_absorption_at_1_per_μm_eV": 1.43, "onset_above_band_gap_eV": 0.12, "onset_of_direct_absorption_at_10_per_μm_eV": 1.59, "direct_absorption_at_589_nm_per_μm": 32, "efficiency_of_an_ideal_solar_cell_0.5_μm_thick_by_direct_absorption_percent": 29.7}, "structure": {"cell": {"a": 13.138, "b": 3.648, "c": 6.288, "beta": 118.11}, "sites": [["Co", "2a", 0, 0, 0], ["Cr", "4i", 0.2562, 0, 0.2748], ["Se", "4i", 0.1212, 0, 0.4527], ["Se", "4i", 0.3663, 0, 0.0283]], "relaxed_in": "r²SCAN", "starting_structure": "a calculated one from the Materials Project"}, "ground_state": {"method": "r²SCAN", "program": "dft", "energy_above_hull_meV_per_atom": 7, "magnetic_order": "antiferromagnetic"}, "notes_on_the_results": {"notes": ["Every transition is moved up by 0.77 eV, which makes the least direct gap 1.40 eV, as in HSE06. The band gap in HSE06 is 1.31 eV, and without phonons nothing is absorbed between the two.", "The transition across r²SCAN's least direct gap is weak: its Kane energy 2|p|²/m is 0.04 eV, as a mean over polarisations. The first transition at that point whose mean Kane energy is 1 eV or more lies 1.62 eV higher.", "The polarisations' onsets lie close together: their spread, from where one reaches 1 per μm to where all do, is 0.03 eV.", "Up to 8 eV, the mean ε₂, smoothed, has peaks of 10 at 1.7 eV, 12 at 2.7 eV and 12 at 4.5 eV.", "Light of 589 nm lies above the direct gap, so the index there is the real part of a complex one, which we haven't tested and which can change fast with the wavelength. The mean index doesn't rise from 656 nm to 486, where it is 4.00 and 3.78, so it has no Abbe number.", "Sunlight (AM1.5G) offers 35.6 mA/cm² above the band gap of 1.31 eV, of which a film 500 nm thick on a mirror, with no reflection at its front, absorbs 31.8. With only the radiative loss of a perfect absorber with that gap, a film's efficiency would be 29.7%. That is as uncertain as the absorption near the edge.", "The shift exceeds the gap that it corrects, so the strength of the absorption near the edge is uncertain. Where that absorption is strong, the index is uncertain too, even at long wavelengths. In a magnet one shift for all transitions is crude, and those within an ion's own shell, which colour many such crystals, are missing."]}, "run_times": {"this_property": ["HSE06 single point with band energies (14 atoms, 36 k-points, bands at 5 k-points, spin-polarised): 6.3 min on 16 vCPUs (AMD EPYC).", "r²SCAN single point with independent-particle optics, 2 runs (14 atoms, 180 k-points, spin-polarised): 24 s (1 k-point for the optics, 50 empty bands) and 16 min (83 empty bands) on 16 vCPUs (AMD EPYC).", "Together these used 6.1 vCPU-hours."]}}